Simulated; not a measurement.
{"formula": "Ti6Co7Ga16", "space_group": "I4/mmm", "property": "magnetic moments under pressure", "method": {"name": "r²SCAN, from cells of slightly less and more volume with the shape and atoms relaxed, at 0 K", "program": "dft", "known_error": "In our tests of r²SCAN on three strongly magnetic metals, the net moment's fall with pressure was within 12% of the measured one in two of them, but three times too small in YFe₂, and in 29 crystals whose d ln m/d ln V was 1 or more, another meta-GGA found no magnetic order in half, and typically differed by a factor of two in the rest."}, "notes": ["The remaining notes are on the crystal's structure and ground state.", "r²SCAN puts the magnetic metals Cr, Fe and Co too low in energy beside many of their compounds, so one that has been made can seem unstable, most of all where that element is among its competing phases."], "caution": "The crystal's structure or ground state is in some doubt; see the notes after the results.", "values": {"log_moment_slope_with_log_volume": 11.0, "hydrostatic_bulk_modulus_GPa": 134}, "structure": {"cell": {"a": 8.311, "c": 11.599}, "sites": [["Ti", "4e", 0, 0, 0.3121], ["Ti", "8h", 0.2968, 0.2968, 0], ["Co", "2a", 0, 0, 0], ["Co", "4c", 0, 0.5, 0], ["Co", "8f", 0.25, 0.25, 0.25], ["Ga", "16n", 0, 0.2431, 0.1216], ["Ga", "16n", 0, 0.3089, 0.3465]], "relaxed_in": "r²SCAN", "starting_structure": "a calculated one from the Materials Project"}, "ground_state": {"method": "r²SCAN", "program": "dft", "energy_above_hull_meV_per_atom": 67, "magnetic_order": "ferrimagnetic"}, "notes_on_the_results": {"notes": ["With 2% less and more volume (steps of 0.02 in ln V), and the shape and atoms relaxed, in the same magnetic order, the pressure changes by +2.88 and −2.47 GPa, which is a bulk modulus of 134 GPa. Each 1% of volume changes a by 0.36% and c by 0.29%.", "The integral of the spin density's size, which is 0.21 μB per atom, changes by −19.58% when squeezed and by +24.37% when stretched, so d ln m/d ln V is 10.99. The net moment changes by −0.195 and +0.261 μB per formula unit.", "The remaining notes are on the crystal's structure and ground state.", "The crystal's relaxation began in space group Fm-3m with 29 atoms in the primitive cell, and didn't keep that symmetry.", "DFT often gives a metal weak moments that the real one lacks, so this one's may not be real."]}, "run_times": {"this_property": ["r²SCAN relaxation in a fixed cell, 6 runs (29 atoms, 6×6×6 k-mesh, spin-polarised): from 1.9 min (4 steps) to 3.1 min (5 steps) on 16 vCPUs (AMD EPYC), summing to 15 min."]}}